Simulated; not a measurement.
{"property": "core-level binding energies and their shifts (XPS)", "surface": "bare NiAl(110)", "species": "Cl2 (chlorine), after a reaction on the surface. It is split into 2 × Cl (bonded to the surface's Al and Ni). Within the adsorbate 1 Cl–Cl bond opened.", "structure_from": "r²SCAN+rVV10 in our DFT code relaxed it, after a search with a learned potential. That search was for the whole adsorbate and met this product on the way, so other products may lie lower, and the barrier to it wasn't calculated. In that functional it lies at -4.26 eV from the clean slab and the free adsorbate.", "series": ["Core levels of the products of the adsorption of the halogens on bare NiAl(110), changing the halogen", "Core levels of the products of the adsorption of chlorinating gases on bare NiAl(110), changing the gas", "Core levels of the products of the adsorption of Cl2 on bare silicides and aluminides, changing the compound"], "slab": "The slab was cut from the bulk crystal, with 4 atomic layers. The lowest 2 are held at the bulk's places. Here its cell has 32 Ni, 32 Al and 2 Cl in all, on 0.92 nm², which makes 1.08 of the added species per nm².", "definition": "A binding energy is the energy that takes one electron out of that atom's core shell, with the other electrons relaxed and the nuclei held, as in the main line of an X-ray photoelectron spectrum (XPS). It counts from the Fermi level. For a shift from a gas, the clean face's work function is added. A shift is this line less the other, so that a positive one is a higher binding energy. Its initial-state part is the change in the depth of the shell's Kohn–Sham level without a hole, and its final-state part is the rest, which is negative where the hole is better screened. Satellites, multiplets and vibrations are left out.", "method": "Plane-wave PAW DFT in VASP 6.6.1, in r²SCAN, RPBE and PBEsol, all on that one structure, with a cutoff of 450 eV, real-space projectors, Gaussian smearing of 0.15 eV, a Γ-centred 3×3 mesh, and the Coulomb kernel cut off across the vacuum. The PAW files are Ni, Al_GW and Cl_GW. Each energy is the difference of two self-consistent total energies, with and without the hole (ΔSCF). The hole is spherical and has no spin, and the rest of the core is frozen. The runs have no spin. The electron goes to the Fermi level. Our own classical correction, for a charge and its mirror image with the calculated dipole, takes out the repulsion of the hole's periodic images. Charges are Bader's, from critic2, and count the hole's own. They're only a rough guide to a shift, since a hole makes its atom's basin swell, and the border between two atoms of one element moves easily. So a species' gain of Bader electrons overstates what the hole draws from the slab, most of all where its atom is bonded to the surface. A bond here is a distance within about 0.4 Å of the sum of two covalent radii.", "scale": "The calculation gives only differences, so each functional is made to match one measured line of each element, which no shift depends on: Cl 2p3/2 at 207.39 eV in HCl gas (as given by Beach, 1985); Ni 2p3/2 at 852.8 eV from the Fermi level in NiAl (as given by Hsu et al., 1988); Al 2p3/2 at 72.7 eV from the Fermi level in aluminium (as given by Preobrajenski et al., 2021).", "known_errors": "Our lab check was on faces of metals, clean and with atoms or small molecules. r²SCAN missed 19 measured shifts of the substrate's own top atoms by 0.07 eV on average, or 20% of their mean size (RPBE by 0.06 eV and PBEsol by 0.06 eV), and by 0.1 at most, and had the right sign in 15 of the 15 of 0.2 eV or more. It missed 34 binding energies by 0.20 eV on average, or 0.05% (RPBE by 0.26 eV and PBEsol by 0.27 eV), and by 0.7 at most. In a change of those from one species or surface to another it missed by 0.29 eV, or 23% of the changes' mean size. That met our own marks. It had no case like this one, with such a species on this sort of substrate, so these values' errors may be larger. The scale of Al is set in a metallic crystal, and carries over to other materials less well. On such scales r²SCAN's binding energies of gases were off from measurements by -0.1 to +0.1 eV for Sn, -1.2 to -0.3 eV for Ti, -1.1 to -0.3 eV for Cr, +0.3 to +0.4 eV for Fe and +0.2 to +0.9 eV for Co (at most 0.3%), and no other element was tested. A distance between such a line and another element's has that error too, and shifts between like compounds should be surer. On the molecules by which we chose the PAW files, r²SCAN's shifts differed on average from those of all-electron PySCF, whose whole core relaxes, by 0.09 eV for Cl (3%; 7 molecules; 0.03 eV in the final-state part alone), 0.08 eV for Ni (8%; 3 molecules; 0.23 eV in the final-state part alone) and 0.15 eV for Al (6%; 6 molecules; 0.09 eV in the final-state part alone). In tests on Al, Cu or Ru, a line moved by 0.02 eV on average and 0.07 at most with the holes twice as far apart, at the same coverage (6 holes, in PBEsol); by 0.01 eV on average and 0.02 at most with a finer k-mesh (6 holes, in PBEsol); by 0.04 eV on average and 0.14 at most with a cutoff of 600 eV and exact projectors (6 holes, in r²SCAN). At the top of a tall species the holes' distance moved one by 0.11 eV. No thicker slab of a metal was tested. No shift of a surface species from a free molecule was checked against measurements, and such a one also has the error of the face's vacuum level. The lines are for this coverage, and include the field of the species in the other cells. In three PBEsol tests outside metals, a quarter of the coverage moved a line by 0.14 to 0.37 eV, or 14 to 27% of the species' change to the vacuum level. A line also depends on its structure: bonds 0.02 Å shorter moved one molecule's Hf 4f by 0.22 eV.", "substrate": {"about": "Its own lines are of a hole in a supercell of 128 atoms of the bulk crystal, at the slab's calculated lattice. The scales' crystals have lattices of their own, so even a pure metal's line can differ a little from the one that sets its scale.", "binding_energy_eV": {"Ni 2p3/2": {"r²SCAN": 852.87, "RPBE": 852.87, "PBEsol": 852.87}, "Al 2p3/2": {"r²SCAN": 72.42, "RPBE": 72.48, "PBEsol": 72.46}}, "clean_face's_work_function_eV": {"r²SCAN": 4.83, "RPBE": 4.62, "PBEsol": 4.81}, "work_function_with_the_species_in_r²SCAN_eV": 4.81}, "lines": [{"line": "Cl 2p3/2", "atom": "Cl1", "which_is": "Cl, bonded to Ni and 2 Al of the surface", "atoms_like_it_with_itself": 2, "bond_lengths_ang": {"surface Ni": [2.36], "surface Al": [2.38, 2.63]}, "height_over_the_clean_face's_outermost_heavy_atom_ang": 1.8, "binding_energy_eV": {"r²SCAN": 198.76, "RPBE": 198.78, "PBEsol": 198.82}, "shifts": [{"from": "free Cl2's Cl bonded to Cl", "eV": {"r²SCAN": -4.34, "RPBE": -4.44, "PBEsol": -4.28}, "initial-state_part_in_r²SCAN_eV": -0.68, "final-state_part_in_r²SCAN_eV": -3.66}], "in_r²SCAN": {"bader_charge_without_and_with_the_hole_e": [-0.77, -0.15], "species'_gain_of_bader_electrons_with_the_hole": 0.41, "correction_for_the_hole's_images_already_included_eV": -0.01}}, {"line": "Ni 2p3/2", "atom": "Ni2", "which_is": "surface Ni bonded to 6 Al and 4 Ni, and to Cl of the species", "atoms_like_it_with_itself": 2, "bond_lengths_ang": {"Al": [2.36, 2.42, 2.44, 2.52, 2.52, 2.61], "Ni": [2.72, 2.79, 2.83, 3.03], "species Cl": [2.36]}, "height_over_the_clean_face's_outermost_heavy_atom_ang": -0.2, "binding_energy_eV": {"r²SCAN": 852.48, "RPBE": 852.48, "PBEsol": 852.48}, "shifts": [{"from": "the substrate's own line", "eV": {"r²SCAN": -0.4, "RPBE": -0.39, "PBEsol": -0.39}, "initial-state_part_in_r²SCAN_eV": -0.31, "final-state_part_in_r²SCAN_eV": -0.09}], "in_r²SCAN": {"bader_charge_without_and_with_the_hole_e": [-1.39, -0.64], "correction_for_the_hole's_images_already_included_eV": 0.0}}, {"line": "Al 2p3/2", "atom": "Al3", "which_is": "surface Al bonded to 6 Ni and 4 Al, and to Cl of the species", "atoms_like_it_with_itself": 4, "bond_lengths_ang": {"Ni": [2.42, 2.5, 2.51, 2.52, 2.52, 2.54], "Al": [2.81, 2.91, 2.92, 2.92], "species Cl": [2.61]}, "height_over_the_clean_face's_outermost_heavy_atom_ang": 0.0, "binding_energy_eV": {"r²SCAN": 72.61, "RPBE": 72.65, "PBEsol": 72.65}, "shifts": [{"from": "the substrate's own line", "eV": {"r²SCAN": 0.18, "RPBE": 0.17, "PBEsol": 0.2}, "initial-state_part_in_r²SCAN_eV": 0.46, "final-state_part_in_r²SCAN_eV": -0.28}], "in_r²SCAN": {"bader_charge_without_and_with_the_hole_e": [1.64, 0.12], "range_of_the_like_atoms'_initial-state_shifts_from_this_one_eV": [-0.01, 0.13], "correction_for_the_hole's_images_already_included_eV": 0.0}}], "agreement_of_the_functionals": {"shifts_whose_sign_they_agree_on": 3, "shifts_whose_sign_they_disagree_on": 0, "their_mean_span": "0.06 eV, or 4% of the shifts' mean size"}, "clean_face's_top_atoms'_binding_energies_in_r²SCAN_eV": ["Al bonded to 6 Ni and 4 Al, 0.0 Å deep: 72.25", "Ni bonded to 6 Al and 4 Ni, 0.2 Å deep: 852.50", "Al bonded to 8 Ni and 6 Al, 2.1 Å deep: 72.27", "Ni bonded to 8 Al and 6 Ni, 2.1 Å deep: 852.83"], "structure": {"about": "In Å, with z along the outward normal. The atoms with lines are numbered, and the rest of the species and the slab's nearest atoms follow.", "cell_ang": [[11.43, 0.0, 0.0], [-5.715, 8.082, 0.0], [0.0, 0.0, 18.0]], "atoms": ["Cl1 0.00 0.00 0.00", "Ni2 -0.25 1.22 -2.01", "Al3 4.17 3.22 -1.85", "Cl 2.53 2.35 0.00", "Al -1.61 1.17 -3.93", "Ni 2.77 1.12 -2.01", "Al 1.27 -0.89 -1.80", "Al 1.24 3.24 -1.80", "Al 1.26 1.17 -3.89", "Ni 5.54 5.20 -2.07", "Al -1.64 3.22 -1.82", "Ni 2.69 5.22 -2.07", "Ni 5.60 1.18 -2.05", "Ni 2.69 3.19 -3.89", "Al -1.65 -0.88 -1.85", "Ni 5.57 3.19 -3.97", "Ni -0.18 3.17 -3.90", "Ni -0.17 -0.85 -3.89", "Al 6.98 3.21 -1.80", "Ni -3.09 1.17 -2.05", "Al 4.12 5.21 -3.96", "Al 4.13 1.17 -3.94"]}, "run_times": ["the ground state of a slab in VASP, in PBEsol and then RPBE and then r²SCAN (66 atoms): 848 s on 16 vCPUs (AMD EPYC).", "a core hole of a slab in VASP, in PBEsol and then RPBE and then r²SCAN, 3 runs (66 atoms): 585 to 1,085 s each on 16 vCPUs (AMD EPYC, Intel Xeon)."]}